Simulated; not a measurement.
{"formula": "Y10RhAl3", "space_group": "P6_3/mmc", "property": "surface energy and work function", "of": {"face": "(1 0 -1 0)", "termination": "half a plane of Y, with Y at 0.70 Å beneath it as cut"}, "method": {"name": "r²SCAN on a slab", "program": "dft", "known_error": "In our r²SCAN tests, work functions were 0.2 eV too low on average and up to 0.7 (37 faces of 16 crystals), and five elements' mean surface energies within 21% of measurement; compounds' are untested."}, "notes": ["The surface stress is rough: in our test on one face of a metal, it went from 0.8 to 1.9 N/m with the mesh and the thickness.", "The cut leaves half of one plane on each side, and a face that ends in a whole plane can have very different values.", "The cut breaks 19.5 Y–Y (3.51 to 3.65 Å), 15.1 Y–Al (3.05 to 3.51 Å), 4.3 Al–Al (3.28 Å) and 2.2 Y–Rh (3.49 Å) bonds per nm², for the two new faces together.", "The slab is bare and stoichiometric. A learned potential (PET-OMat) chose its cut and starting positions, from which r²SCAN relaxed it. A reconstruction may have been missed, and no other thickness was tried."], "values": {"surface_energy_J_per_m2": 1.12, "work_function_eV": 3.0, "tensile_surface_stress_averaged_over_directions_N_per_m": 1.3, "outer_atoms_move_out_from_slab_middle_A": {"Y": 0.07}}, "structure": {"cell": {"a": 9.647, "c": 9.589}, "sites": [["Y", "2a", 0, 0, 0], ["Y", "6h", 0.542, 0.084, 0.25], ["Y", "12k", 0.2072, 0.4144, 0.0599], ["Rh", "2c", "1/3", "2/3", 0.25], ["Al", "6h", 0.8867, 0.7734, 0.25]], "relaxed_in": "r²SCAN", "starting_structure": "a calculated one from the Materials Cloud three-dimensional crystals database, as copied in the data set Massive Atomic Diversity", "slab": {"atoms": 112, "thickness_A": 16.7, "surface_cell": {"a": 9.59, "b": 19.29, "gamma": 90.0}}}, "ground_state": {"method": "r²SCAN", "program": "dft", "energy_above_hull_meV_per_atom": 2, "magnetic_order": "none"}, "notes_on_the_results": {"notes": ["Another cut of this face gives 1.14 J/m², as the mean of its two sides."]}, "run_times": {"this_property": ["The learned potential PET-OMat, first guess at the structure, which DFT may not use (28 atoms): 8 s on 4 vCPUs (Intel Xeon).", "The learned potential PET-OMat, screening and relaxations of candidate slabs, 3 runs (at most 112 atoms): from 62 s (1 face) to 3.7 min (13 faces) on 16 vCPUs, summing to 8.0 min.", "r²SCAN relaxation in a fixed cell, 7 runs (cell with vacuum): from 45 s (56 atoms, 16 k-points, 6 steps) to 6.7 min (112 atoms, 12 k-points, 6 steps) on 16 vCPUs, summing to 24 min.", "r²SCAN single point, 13 runs: from 14 s (28 atoms, 252 k-points) to 7.5 min (112 atoms, 12 k-points, cell with vacuum) on 16 vCPUs, summing to 38 min.", "Together these used 19 vCPU-hours.", "These runs were for 7 cuts of its faces together."]}}